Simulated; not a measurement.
{"material": "GaN with Y on 33.3% of the cation sites, as a (0001) film at +2% biaxial strain", "wanted": "its permittivity, stiffness and piezoelectric constants", "series": ["GaN with 16 X on cation sites, in a cell of 48 formula units, as a film at +2% strain: the element X changes", "GaN with n Y on cation sites, in a cell of 48 formula units, as a film at +2% strain: the number n changes", "GaN with 16 Y on cation sites, in a cell of 48 formula units, as a film: the strain changes"], "method": "Plane-wave PAW DFT in our DFT code, at 0 K, in a neutral periodic cell of 48 formula units, Ga32Y16N48, with a smooth cutoff centred at 570 eV (510 in HSE06). Structures were searched with the learned potential PET-MAD, and relaxed on the forces of r²SCAN+rVV10. The cations are in one fixed quasi-random arrangement. The film is a bulk cell with no surfaces, whose plane is held at this strain from the same composition's stress-free wurtzite phase (positive is tensile). Its height is free. Values in r²SCAN, PBEsol and LDA are each relaxed again in that functional, on its own lattice. Gaps are between the last filled and the first empty level on four k-points that include Γ, after a search for lower electronic states, and HSE06's are on the r²SCAN+rVV10 structures. Optical permittivities and Born charges are by perturbation theory, on k-points that our DFT code refines. The ions' harmonic response, the stiffness and the Berry phases are by finite differences on a shifted 2×2×2 k-mesh.", "definitions": "Permittivities are relative and at fixed strain, stiffnesses are at fixed field, and piezoelectric constants are the proper ones. All are those of one domain, with no part from moving walls, hopping defects or a change of phase. Axis 3 is c, from a cation to the anion that it bonds along c, and the tensors are averaged about it. d33f = e33/C33 and e31f = e31 − e33·C13/C33 are a clamped film's, kt² = e33²/(e33² + ε₀·ε33·C33), and the sound speed is the longitudinal one at open circuit. Stiffnesses are the slopes of the stress in the strained state, and C13 is that of σ3. The effective polar frequency is that at which one vibration with all the Born charges' strength would give the ions' part of the permittivity. The shifts are means along axis 3, for a field or a strain along it, and linearity is tested only there. Coordinations are Hoppe's effective ones.", "known_errors": ["Mean errors of r²SCAN+rVV10 against measurements at room temperature, with marks that were set beforehand: undoped wurtzites' stiffness, 5% on 15 values (mark 10%); undoped wurtzites' piezoelectric constants, 17% on 6 values (mark 20%); undoped wurtzites' static permittivity, 8% on 5 values (mark 15%); d33 in wurtzite alloys other than AlScN, 57% on 4 values (mark 30%), which misses; their gain in d33, 37% on 6 changes with doping (mark 50%); wurtzites' optical permittivity, 12% on 11 values (mark 10%) and 37% on 5 changes with doping (mark 50%), which misses.", "For GaN alone, the sizes were off by these amounts: static permittivity +0 to +1% (2 values); stiffness −2 to +5% (5 values); optical permittivity +1% (1 value).", "Most alloys' measured values are films' or resonators', and laboratories differ by up to about half, so that error may not all be the method's. Strained films, GaN's piezoelectric constants and hosts other than AlN, GaN and ZnO weren't checked against measurements.", "Against denser k-meshes, in three alloys, the semilocal permittivities, stiffnesses and e33 moved by 0.2% at most, and the shears' e by under 2%.", "In 8 polar cells VASP, along our DFT code's patterns of shifts, differed on average by 12.6% in the ions' part of ε33, 1.2% in e33 and 0.3% in C33.", "In 12 nitride alloys, the standard deviation between two or three quasi-random arrangements was 0 to 8% in e33, 1 to 12% in d33f and 0 to 5% in ε33."], "phases": {"wurtzite": {"static_permittivity_33": {"r²SCAN+rVV10": 16.42, "r²SCAN": 16.66, "PBEsol": 17.56, "LDA": 16.87}, "static_permittivity_11": {"r²SCAN+rVV10": 12.2, "r²SCAN": 12.33, "PBEsol": 12.79, "LDA": 12.39}, "optical_permittivity_33": {"r²SCAN+rVV10": 6.09, "r²SCAN": 6.07, "PBEsol": 6.73, "LDA": 6.58}, "optical_permittivity_11": {"r²SCAN+rVV10": 6.12, "r²SCAN": 6.1, "PBEsol": 6.69, "LDA": 6.58}, "e33_C_per_m2": {"r²SCAN+rVV10": 2.15, "r²SCAN": 2.1, "PBEsol": 2.24, "LDA": 2.29}, "e31_C_per_m2": {"r²SCAN+rVV10": -0.56, "r²SCAN": -0.52, "PBEsol": -0.55, "LDA": -0.6}, "e15_C_per_m2": {"r²SCAN+rVV10": -0.23, "r²SCAN": -0.21, "PBEsol": -0.22, "LDA": -0.25}, "d33f_pm_per_V": {"r²SCAN+rVV10": 10.59, "r²SCAN": 10.49, "PBEsol": 11.91, "LDA": 11.37}, "e31f_C_per_m2": {"r²SCAN+rVV10": -1.7, "r²SCAN": -1.62, "PBEsol": -1.79, "LDA": -1.88}, "thickness_coupling_kt2_percent": {"r²SCAN+rVV10": 13.5, "r²SCAN": 13.0, "PBEsol": 14.6, "LDA": 14.8}, "C33_GPa": {"r²SCAN+rVV10": 203, "r²SCAN": 200, "PBEsol": 188, "LDA": 201}, "C11_GPa": {"r²SCAN+rVV10": 222, "r²SCAN": 220, "PBEsol": 214, "LDA": 227}, "C12_GPa": {"r²SCAN+rVV10": 117, "r²SCAN": 112, "PBEsol": 111, "LDA": 121}, "C13_GPa": {"r²SCAN+rVV10": 108, "r²SCAN": 105, "PBEsol": 104, "LDA": 112}, "C44_GPa": {"r²SCAN+rVV10": 73, "r²SCAN": 73, "PBEsol": 69, "LDA": 72}, "sound_speed_along_c_km_per_s": {"r²SCAN+rVV10": 6.5, "r²SCAN": 6.46, "PBEsol": 6.29, "LDA": 6.43}, "gap_eV": {"r²SCAN+rVV10": 2.03, "r²SCAN": 2.04, "PBEsol": 1.64, "LDA": 1.79, "HSE06": 2.8}, "lattice_constants_A": {"r²SCAN+rVV10": [3.466, 5.184], "r²SCAN": [3.473, 5.204], "PBEsol": [3.465, 5.177], "LDA": [3.434, 5.128]}, "what_explains_them_in_r²SCAN+rVV10": {"c_over_a": 1.496, "mean_u": 0.4002, "least_and_most_buckling_of_a_column_A": [0.22, 0.67], "volume_per_cation_site_A3": 26.96, "density_g_per_cm3": 5.551, "by_element": {"Ga": {"coordination": 3.9, "bond_A": 1.987, "bader_charge_e": 1.6, "born_charge_11_33_e": [2.75, 2.78], "shift_against_N_pm_per_MV_per_cm": 0.39, "shift_against_N_pm_per_percent_of_strain": 1.06}, "Y": {"coordination": 4.1, "bond_A": 2.253, "bader_charge_e": 1.99, "born_charge_11_33_e": [3.15, 3.52], "shift_against_N_pm_per_MV_per_cm": 0.69, "shift_against_N_pm_per_percent_of_strain": 2.42}, "N": {"coordination": 3.6, "bond_A": 2.038, "bader_charge_e": -1.73, "born_charge_11_33_e": [-2.88, -3.03]}}, "mean_stress_in_the_plane_GPa": 4.6, "effective_polar_frequency_11_33_per_cm": [460, 371], "ions'_part_of_the_permittivity_33": {"linear": 10.33, "between fields of ±1 MV/cm": 10.35}, "with_the_ions_clamped": {"e33_C_per_m2": -0.69, "C33_GPa": 321}, "ions'_part_of_e33_C_per_m2": {"linear": 2.83, "between strains of ±0.5%": 2.83}}}}, "changes": {"from": "GaN with Y on 33.3% of the cation sites, as a (0001) film at 0% biaxial strain", "the wurtzite phase's static permittivity along c": {"r²SCAN+rVV10": 1.37, "r²SCAN": 1.49, "PBEsol": 1.7, "LDA": 1.51, "methods_agree_on_the_sign": "yes"}, "the wurtzite phase's e33, in C/m²": {"r²SCAN+rVV10": 0.27, "r²SCAN": 0.29, "PBEsol": 0.33, "LDA": 0.3, "methods_agree_on_the_sign": "yes"}, "the wurtzite phase's d33 with its plane clamped, in pm/V": {"r²SCAN+rVV10": 1.87, "r²SCAN": 2.03, "PBEsol": 2.43, "LDA": 2.09, "methods_agree_on_the_sign": "yes"}, "the wurtzite phase's thickness coupling kt², in %": {"r²SCAN+rVV10": 2.5, "r²SCAN": 2.8, "PBEsol": 3.2, "LDA": 2.9, "methods_agree_on_the_sign": "yes"}, "the wurtzite phase's C33, in GPa": {"r²SCAN+rVV10": -13, "r²SCAN": -14, "PBEsol": -14, "LDA": -13, "methods_agree_on_the_sign": "yes"}}, "r²SCAN+rVV10_structure_of_the_wurtzite_phase": {"cell_A": [[10.397, 0.0, 0.0], [0.0, 12.005, 0.0], [0.0, 0.0, 10.368]], "fractional_positions": {"Ga": "0.9991 0.0164 0.9999; 0.1682 0.2399 0.0013; 0.9972 0.1570 0.2526; 0.9914 0.0111 0.5052; 0.1428 0.2581 0.5033; 0.9918 0.1731 0.7537; 0.1630 0.4120 0.7548; 0.9885 0.6719 0.2607; 0.1500 0.9270 0.2610; 0.9862 0.4932 0.5141; 0.9934 0.6727 0.7449; 0.1571 0.9233 0.7524; 0.3324 0.1689 0.2689; 0.5099 0.4036 0.2671; 0.5174 0.2460 0.5018; 0.3419 0.4955 0.0118; 0.5033 0.7444 0.9987; 0.5203 0.9194 0.2614; 0.5186 0.7490 0.5082; 0.5074 0.9077 0.7473; 0.8318 0.2446 0.9994; 0.6737 0.1568 0.2631; 0.6788 0.9948 0.5078; 0.8319 0.2482 0.5072; 0.6774 0.1636 0.7473; 0.8285 0.4115 0.7524; 0.6531 0.4963 0.9999; 0.8407 0.9211 0.2616; 0.6831 0.5020 0.5089; 0.8275 0.7497 0.5115; 0.6753 0.6678 0.7525; 0.8435 0.9269 0.7462", "Y": "0.1566 0.4072 0.2269; 0.9924 0.4958 0.9694; 0.1524 0.7603 0.0045; 0.1498 0.7565 0.4883; 0.3338 0.9985 0.0082; 0.5025 0.2575 0.0065; 0.3414 0.9964 0.4777; 0.3251 0.1643 0.7270; 0.5097 0.4174 0.7314; 0.3431 0.6748 0.2384; 0.3283 0.4899 0.4790; 0.3342 0.6694 0.7470; 0.6717 0.0014 0.9924; 0.8297 0.4086 0.2462; 0.8277 0.7607 0.9839; 0.6757 0.6675 0.2467", "N": "0.9963 0.0026 0.1924; 0.1656 0.2208 0.1922; 0.9899 0.1690 0.4430; 0.1322 0.4112 0.4423; 0.0000 0.0123 0.6927; 0.1376 0.2602 0.6916; 0.9993 0.1768 0.9436; 0.1849 0.4051 0.9614; 0.9893 0.5238 0.1841; 0.1509 0.7626 0.2304; 0.9714 0.6520 0.4528; 0.1420 0.9373 0.4446; 0.9963 0.4987 0.7127; 0.1490 0.7614 0.7104; 0.9938 0.6702 0.9282; 0.1487 0.9368 0.9403; 0.3410 0.0010 0.2350; 0.5041 0.2402 0.2249; 0.3287 0.1905 0.4627; 0.5280 0.4085 0.4614; 0.3349 0.9768 0.7004; 0.5213 0.2353 0.6909; 0.3253 0.1717 0.9421; 0.4940 0.4317 0.9438; 0.3507 0.4837 0.2197; 0.5132 0.7736 0.1848; 0.3501 0.6793 0.4633; 0.5330 0.9048 0.4480; 0.3127 0.4893 0.6935; 0.5252 0.7511 0.6947; 0.3371 0.6589 0.9799; 0.5020 0.8950 0.9330; 0.6757 0.0006 0.2103; 0.8344 0.2265 0.1891; 0.6751 0.1593 0.4517; 0.8315 0.4103 0.4625; 0.6737 0.9989 0.6998; 0.8326 0.2500 0.6954; 0.6790 0.1748 0.9334; 0.8053 0.4038 0.9456; 0.6477 0.4873 0.1889; 0.8500 0.7681 0.1993; 0.6734 0.6631 0.4599; 0.8390 0.9164 0.4535; 0.6927 0.5130 0.6952; 0.8337 0.7584 0.7037; 0.6527 0.6539 0.9457; 0.8556 0.9367 0.9309"}}, "run_times": ["one phase's search with PET-MAD, and its r²SCAN+rVV10 relaxations in our DFT code (96 atoms): 201 s on 4 vCPUs (AMD EPYC).", "one phase's search with PET-MAD, and its r²SCAN+rVV10 relaxations in our DFT code (96 atoms): 144 s on 8 vCPUs (AMD EPYC).", "one phase's r²SCAN+rVV10 relaxations in our DFT code as a clamped film, with starts and steps from PET-MAD (96 atoms): 687 s on 8 vCPUs (Intel Xeon).", "r²SCAN+rVV10 relaxations and responses to fields and strains, for 1 phase, in our DFT code (96 atoms): 6,737 s on 16 vCPUs (Intel Xeon 6975P-C).", "the phases relaxed again in r²SCAN, in our DFT code, with steps from PET-MAD (96 atoms): 446 s on 8 vCPUs (Intel Xeon).", "r²SCAN relaxations and responses to fields and strains, for 1 phase, in our DFT code (96 atoms): 2,896 s on 16 vCPUs (AMD EPYC 9R45).", "the phases relaxed again in PBEsol, in our DFT code, with steps from PET-MAD (96 atoms): 58 s on 8 vCPUs (AMD EPYC).", "PBEsol relaxations and responses to fields and strains, for 1 phase, in our DFT code (96 atoms): 5,292 s on 16 vCPUs (Intel Xeon).", "the phases relaxed again in LDA, in our DFT code, with steps from PET-MAD (96 atoms): 357 s on 8 vCPUs (Intel Xeon).", "LDA relaxations and responses to fields and strains, for 1 phase, in our DFT code (96 atoms): 3,891 s on 16 vCPUs (Intel Xeon 6975P-C).", "HSE06 single points in our DFT code, with a search for lower electronic states (96 atoms): 697 s on 16 vCPUs (AMD EPYC 9755)."]}